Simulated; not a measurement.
{"formula": "MoN", "space_group": "P6_3/mmc", "property": "dilute substitutional solute", "of": {"solute": "W"}, "method": {"name": "r²SCAN supercell, relaxed in a fixed cell and corrected for its strain", "program": "dft", "known_error": "In pure non-magnetic metals, plain r²SCAN missed 22 measured heats of solution by 0.13 eV on average and up to 0.5, 32 changes of volume by 0.6 Å³ and up to 3.8, with transition metals' the worst, and 18 bindings with a vacancy by 0.07 eV and up to 0.2, and all three heats at saturation were 0.3 to 0.7 eV too high; no compound was checked."}, "notes": ["One atom of W took the place of one of Mo or N in a supercell of 96 atoms that repeats every 9.9 Å, and the atoms were relaxed in the fixed cell. Each of three unlike sites was calculated.", "No site between the atoms was calculated. Each relaxation kept its starting symmetry, so a lower form with less would have been missed. Zero-point motion and the entropy of vibrations are left out.", "An element's sites are numbered in the order in which the structure lists them."], "caution": "The crystal's structure or ground state is in some doubt; see the notes after the results.", "structure": {"cell": {"a": 2.846, "c": 11.392}, "sites": [["Mo", "2a", 0, 0, 0], ["Mo", "2b", 0, 0, 0.25], ["N", "4f", "1/3", "2/3", 0.1302]], "relaxed_in": "r²SCAN", "starting_structure": "a calculated one from the Materials Project"}, "values": {"replaces": "Mo", "site": ["Mo", "2b", 0, 0, 0.25], "heat_of_solution_from_its_element_eV": 0.17, "chemical_potential_of_the_replaced_atom_for_that_heat_from_its_element_eV": 0.0, "heat_of_solution_at_saturation_eV": 0.18, "change_of_volume_Å3_per_solute_atom": 0.3}, "ground_state": {"method": "r²SCAN", "program": "dft", "energy_above_hull_meV_per_atom": 47, "magnetic_order": "none"}, "notes_on_the_results": {"notes": ["Its heat of solution on Mo2 is 0.17 eV, counted from bcc W (space group Im-3m). That is for the growth of the host that favours the solute most, with a chemical potential, counted from the element at 0 K, of 0.00 eV for Mo, in equilibrium with solid Mo₅N₆ (structure by analogy). It would be 0.56 eV on Mo1 and 8.30 eV on N, in the growth that favours each. At saturation the heat on Mo2 is 0.18 eV, with chemical potentials, counted from the elements at 0 K, of −0.01 eV for W and 0.00 eV for Mo, in equilibrium with solid Mo₅N₆ (structure by analogy) and solid WMo₃ from OQMD. The higher that is, the less dissolves. The host lies 47 meV per atom above its competing phases, which set the chemical potentials. Its own atoms' are on average that much higher, and one element's may be several times that, which would shift the heats.", "Relaxing moves the nearest atoms: 6 N by 0.02 Å inwards on average. By the cell's stress and the host's bulk modulus, each atom of W would swell the crystal by 0.3 Å³, or 3% of a mean atom's volume. The W has next to no moment.", "The remaining notes are on the crystal's structure and ground state.", "Another structure of this formula, a measured one (COD 1532798) in space group P6_3mc, lies 14 meV per atom below the crystal."]}, "run_times": {"this_property": ["Choice of a supercell: 2 s on 16 vCPUs (Intel Xeon).", "r²SCAN single point, 3 runs (8 atoms, 2,160 k-points): 9 to 11 s each on 4 vCPUs (AMD EPYC), summing to 30 s.", "r²SCAN single point, 6 runs (96 atoms): from 64 s (3×3×3 k-mesh, spin-polarised) to 10 min (180 k-points) on 16 vCPUs, summing to 19 min.", "r²SCAN relaxation in a fixed cell, 6 runs (96 atoms, 3×3×3 k-mesh): from 26 s (3 steps) to 2.1 min (9 steps) on 16 vCPUs (AMD EPYC), summing to 6.5 min.", "Together these used 6.8 vCPU-hours.", "Its runs, timed or not, include those on the perfect crystal, but not any shared ones behind its elements' energies and its competing phases."]}}